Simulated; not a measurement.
{"formula": "Au2CuAl", "space_group": "Cm", "property": "plasma frequency and Fermi velocity", "method": {"name": "r²SCAN", "program": "The DFT code and BoltzTraP2 26.3.1", "known_error": "In our tests on 28 metals, its plasma frequencies missed the measured ones by 13% in the median and were mostly too high, most of all in the magnets Fe and FeSn, at 1.7 and 2.6 times the measured."}, "notes": ["BoltzTraP2 interpolated the bands from 914 irreducible k-points. The sums over the Fermi surface are at 300 K, without spin–orbit coupling. The plasma frequency is Drude's, unscreened. All electrons are taken to have one mean free path λ, which isn't calculated. Correlations that make electrons heavier are left out."], "values": {"plasma_frequency_eV": 7.42, "rms_fermi_velocity_1e5_m_per_s": 11.4, "resistivity_times_mean_free_path_1e-16_ohm_m2": 10.4, "lowest_plasma_frequency_eV": 6.83, "highest_plasma_frequency_eV": 7.72, "resistivity_times_mean_free_path_along_best_axis_1e-16_ohm_m2": 9.49, "resistivity_times_mean_free_path_along_worst_axis_1e-16_ohm_m2": 11.7}, "structure": {"cell": {"a": 9.316, "b": 3.046, "c": 4.484, "beta": 107.17}, "sites": [["Au", "2a", 0, 0, 0], ["Au", "2a", 0.2213, 0, 0.6579], ["Cu", "2a", 0.4687, 0, 0.4761], ["Al", "2a", 0.7454, 0, 0.1782]], "relaxed_in": "r²SCAN", "starting_structure": "a calculated one from the Alexandria database"}, "ground_state": {"method": "r²SCAN", "program": "dft", "energy_above_hull_meV_per_atom": 21, "magnetic_order": "none"}, "notes_on_the_results": {"notes": ["The plasma frequency is 7.72 eV at 26° from the normal to the ab plane, 7.69 along b and 6.83 at 4° from [10−1], with a root mean square of 7.42. On their own k-mesh, these sums have 0.25 states per eV and atom at the Fermi level.", "The resistivity times λ is 9.49 × 10⁻¹⁶ Ω m² along b, 10.3 at 25° from the normal to the ab plane and 11.7 at 3° from [10−1], with a harmonic mean of 10.4.", "The remaining notes are on the crystal's structure and ground state.", "The crystal lies 21 meV per atom above another structure of this formula, one from the Materials Project in space group Fm-3m."]}, "run_times": {"this_property": ["r²SCAN single point with band energies, 2 runs (4 atoms, 864 k-points): 23 s (bands at 348 k-points) and 27 s (bands at 320 k-points) on 4 vCPUs (Intel Xeon).", "r²SCAN single point with band energies (4 atoms, 864 k-points, bands at 914 k-points): 5 s on 16 vCPUs (AMD EPYC).", "BoltzTraP2, band interpolation and Boltzmann transport, 2 runs (4 atoms, 3 bands): 8 s (348 irreducible k-points) and 10 s (914 irreducible k-points) on 4 vCPUs (AMD EPYC).", "Together these used 5.9 vCPU-minutes."]}}